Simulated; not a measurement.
{"material": "Al₃Sc(111) on TiAl-ended Ti₃AlC(001) (antiperovskite structure)", "family": "metal films on ceramics with which they would react", "design": {"metal": "Al3Sc(111)", "substrate": "Ti3AlC(001):TiAl"}, "interface": "Al₃Sc(111) on TiAl-ended Ti₃AlC(001) (antiperovskite structure)", "metal_structure": "L1₂", "model": "A clean film on a clean face, at 0 K. It is strained to a common cell with at least six of its atoms to a layer, and never to a smaller one or a multiple of that, even where the two lattices match, so it usually meets the face at many different sites. The work of adhesion is the work to part them, or twice the metal's surface energy if that is less. The contact angle follows from it by the Young–Dupré equation.", "method": "r²SCAN+rVV10 with PAW at 450 eV, in the DFT code. The learned potential PET-MAD searched for the face's reconstruction and the film's placing, and DFT relaxed the lowest that it found, with the ceramic's lower half held and the film's outer layers rigid. There is no dipole correction. Each material's crystal and surface energy, and an insulator's band edges, were calculated once beforehand, and aren't among this design's timed runs.", "check_against_measurements": {"summary": "This method failed its check. On 45 pairs that would react, changes in the work of adhesion were 1.3 J/m² from those of liquid drops, mostly read at second hand, where 0.45 was allowed and predicting none gives 0.94. Under half of the large changes had the right sign. The drops' works were divided by 0.78, for temperature. A real drop lies on the products of its reaction, while this film lies on the unreacted crystal. The angle was not scored, and the height and any barrier are unchecked.", "properties": {}}, "warnings": ["This face's ending names its highest atoms, or an ionic crystal's highest cation, which needn't make up its whole outer plane.", "The film is perfectly ordered, and none of its elements is let gather at a face. Its contact angle is only formal."], "work_of_adhesion_J_per_m2": 2.52, "work_to_part_J_per_m2": 2.52, "work_to_part_before_sides_relax_J_per_m2": 2.73, "work_to_part_by_PET_MAD_J_per_m2": 2.24, "given_back_as_sides_relax_J_per_m2": {"film": 0.09, "ceramic": 0.12}, "contact_angle_degrees": 47, "metal_surface_energy_J_per_m2": 1.5, "ceramic_surface_energy_mean_of_both_faces_J_per_m2": 2.25, "first_layer_above_highest_ceramic_atom_angstrom": 2.31, "first_layer_to_nearest_ceramic_atom": {"Al–Ti": {"least_angstrom": 2.67, "mean_angstrom": 2.89, "film_atoms": 9, "film_atoms_near_the_least": 7, "near_means_within_angstrom": 0.35}, "Al–Al": {"least_angstrom": 2.68, "mean_angstrom": 2.99, "film_atoms": 9, "film_atoms_near_the_least": 6, "near_means_within_angstrom": 0.35}, "Al–C": {"least_angstrom": 4.63, "mean_angstrom": 4.79, "film_atoms": 9, "film_atoms_near_the_least": 7, "near_means_within_angstrom": 0.35}, "Sc–Ti": {"least_angstrom": 2.91, "mean_angstrom": 3.0, "film_atoms": 3, "film_atoms_near_the_least": 3, "near_means_within_angstrom": 0.35}, "Sc–Al": {"least_angstrom": 2.86, "mean_angstrom": 3.1, "film_atoms": 3, "film_atoms_near_the_least": 2, "near_means_within_angstrom": 0.35}, "Sc–C": {"least_angstrom": 4.72, "mean_angstrom": 4.84, "film_atoms": 3, "film_atoms_near_the_least": 3, "near_means_within_angstrom": 0.35}}, "in_the_top_angstrom_of_a_cell_of_the_bare_face": "1 Ti and 1 Al", "area_angstrom2": 86.5, "film_principal_strains": [0.0198, -0.0187], "angle_as_laid_between_film_shortest_in_plane_bond_and_face_shortest_repeat_degrees": 14.0, "k_mesh": [5, 2, 1], "crystals": ["Ti₃AlC is indexed in Pm-3m, with a = 4.160 Å, as DFT relaxed it. It started from the Materials Project's entry mp-3271, which PET-MAD relaxed first.", "Al₃Sc is indexed in Pm-3m, with a = 4.079 Å, as DFT relaxed it. It started from the Materials Project's entry mp-2121, which PET-MAD relaxed first."], "structure_relaxed_by_PET_MAD": {"cell_angstrom": [[4.16, 4.16, 0.0], [-8.321, 12.481, 0.0], [0.0, 0.0, 26.945]], "elements": ["Ti", "Ti", "Ti", "Ti", "Ti", "Al", "Al", "Al", "Al", "Al", "Ti", "Ti", "Ti", "Ti", "Ti", "Ti", "Ti", "Ti", "Ti", "Ti", "C", "C", "C", "C", "C", "Ti", "Ti", "Ti", "Ti", "Ti", "Al", "Al", "Al", "Al", "Al", "Ti", "Ti", "Ti", "Ti", "Ti", "Ti", "Ti", "Ti", "Ti", "Ti", "C", "C", "C", "C", "C", "Al", "Al", "Al", "Al", "Al", "Al", "Al", "Al", "Al", "Sc", "Sc", "Sc", "Al", "Al", "Al", "Al", "Al", "Al", "Al", "Al", "Al", "Sc", "Sc", "Sc", "Al", "Al", "Al", "Al", "Al", "Al", "Al", "Al", "Al", "Sc", "Sc", "Sc", "Al", "Al", "Al", "Al", "Al", "Al", "Al", "Al", "Al", "Sc", "Sc", "Sc"], "positions_angstrom": [[-2.264, 6.062, 11.942], [-1.846, 10.46, 11.915], [-6.458, 10.242, 11.978], [2.101, 2.216, 11.86], [2.221, 6.318, 11.861], [-4.06, 8.418, 11.812], [-4.341, 12.364, 11.839], [4.222, 4.24, 11.843], [0.075, 4.268, 11.86], [-0.071, 8.127, 11.805], [-2.076, 8.31, 9.815], [-2.082, 12.474, 9.824], [-6.281, 12.477, 9.82], [2.153, 4.178, 9.804], [-2.102, 4.16, 9.787], [-4.16, 6.226, 9.793], [-4.17, 10.399, 9.831], [-4.165, 14.517, 9.807], [0.014, 2.156, 9.804], [0.001, 6.199, 9.804], [-2.085, 6.227, 9.847], [-2.076, 10.4, 9.837], [-6.257, 10.388, 9.857], [2.088, 2.091, 9.808], [2.092, 6.252, 9.806], [-2.08, 6.241, 7.746], [-2.08, 10.401, 7.746], [-6.241, 10.401, 7.746], [2.08, 2.08, 7.746], [2.08, 6.241, 7.746], [-4.16, 8.321, 7.746], [-4.16, 12.481, 7.746], [0.0, 0.0, 7.746], [-0.0, 4.16, 7.746], [-0.0, 8.321, 7.746], [-2.08, 8.321, 5.813], [-2.08, 12.481, 5.813], [-6.241, 12.481, 5.813], [2.08, 4.16, 5.813], [-2.08, 4.16, 5.813], [-4.16, 6.241, 5.815], [-4.16, 10.401, 5.815], [-4.16, 14.561, 5.815], [-0.0, 2.08, 5.815], [-0.0, 6.241, 5.815], [-2.08, 6.241, 5.5], [-2.08, 10.401, 5.5], [-6.24, 10.401, 5.5], [2.08, 2.08, 5.5], [2.08, 6.241, 5.5], [1.383, 14.032, 14.422], [2.707, 8.342, 14.133], [-4.208, 15.254, 14.145], [-0.043, 9.197, 14.235], [5.585, 7.711, 14.231], [-1.317, 14.632, 14.465], [2.126, 11.413, 14.377], [3.5, 5.632, 14.246], [0.806, 16.752, 14.298], [-0.643, 11.907, 14.494], [4.766, 10.478, 14.322], [-2.074, 17.302, 14.339], [-1.839, 13.071, 16.763], [3.701, 11.666, 16.691], [5.085, 6.124, 16.659], [0.974, 12.384, 16.748], [2.306, 6.804, 16.673], [-0.447, 17.932, 16.668], [-1.146, 10.27, 16.744], [4.375, 8.838, 16.638], [-2.545, 15.822, 16.715], [0.236, 15.169, 16.772], [1.625, 9.583, 16.703], [3.014, 4.043, 16.706], [0.461, 10.754, 19.09], [6.008, 9.367, 19.09], [-0.926, 16.301, 19.09], [1.847, 15.608, 19.09], [3.234, 10.061, 19.09], [-3.7, 16.995, 19.09], [-0.233, 13.528, 19.09], [1.154, 7.98, 19.09], [-1.62, 19.075, 19.09], [2.541, 12.834, 19.09], [3.928, 7.287, 19.09], [-3.006, 14.221, 19.09], [1.385, 13.99, 21.445], [2.772, 8.443, 21.445], [-4.162, 15.377, 21.445], [-0.002, 9.136, 21.445], [5.546, 7.749, 21.445], [-1.388, 14.683, 21.445], [2.078, 11.216, 21.445], [3.465, 5.669, 21.445], [0.692, 16.764, 21.445], [-0.695, 11.91, 21.445], [4.852, 10.523, 21.445], [-2.082, 17.457, 21.445]]}, "structure_relaxed_by_DFT": {"cell_angstrom": [[4.16, 4.16, 0.0], [-8.321, 12.481, 0.0], [0.0, 0.0, 26.945]], "elements": ["Ti", "Ti", "Ti", "Ti", "Ti", "Al", "Al", "Al", "Al", "Al", "Ti", "Ti", "Ti", "Ti", "Ti", "Ti", "Ti", "Ti", "Ti", "Ti", "C", "C", "C", "C", "C", "Ti", "Ti", "Ti", "Ti", "Ti", "Al", "Al", "Al", "Al", "Al", "Ti", "Ti", "Ti", "Ti", "Ti", "Ti", "Ti", "Ti", "Ti", "Ti", "C", "C", "C", "C", "C", "Al", "Al", "Al", "Al", "Al", "Al", "Al", "Al", "Al", "Sc", "Sc", "Sc", "Al", "Al", "Al", "Al", "Al", "Al", "Al", "Al", "Al", "Sc", "Sc", "Sc", "Al", "Al", "Al", "Al", "Al", "Al", "Al", "Al", "Al", "Sc", "Sc", "Sc", "Al", "Al", "Al", "Al", "Al", "Al", "Al", "Al", "Al", "Sc", "Sc", "Sc"], "positions_angstrom": [[-2.251, 6.037, 11.996], [-1.872, 10.454, 11.921], [-6.482, 10.275, 12.003], [2.11, 2.244, 11.875], [2.238, 6.312, 11.878], [-4.06, 8.419, 11.814], [-4.308, 12.388, 11.796], [4.221, 4.252, 11.814], [0.075, 4.256, 11.818], [-0.064, 8.165, 11.766], [-2.087, 8.322, 9.835], [-2.078, 12.481, 9.829], [-6.278, 12.488, 9.823], [2.141, 4.182, 9.799], [-2.092, 4.171, 9.808], [-4.156, 6.229, 9.814], [-4.162, 10.405, 9.836], [-4.152, 14.53, 9.814], [0.019, 2.157, 9.807], [0.009, 6.215, 9.809], [-2.069, 6.246, 9.87], [-2.078, 10.402, 9.836], [-6.236, 10.406, 9.873], [2.093, 2.096, 9.814], [2.095, 6.255, 9.813], [-2.08, 6.241, 7.746], [-2.08, 10.401, 7.746], [-6.241, 10.401, 7.746], [2.08, 2.08, 7.746], [2.08, 6.241, 7.746], [-4.16, 8.321, 7.746], [-4.16, 12.481, 7.746], [0.0, 0.0, 7.746], [0.0, 4.16, 7.746], [0.0, 8.321, 7.746], [-2.08, 8.321, 5.813], [-2.08, 12.481, 5.813], [-6.241, 12.481, 5.813], [2.08, 4.16, 5.813], [-2.08, 4.16, 5.813], [-4.16, 6.241, 5.815], [-4.16, 10.401, 5.815], [-4.16, 14.561, 5.815], [-0.0, 2.08, 5.815], [-0.0, 6.241, 5.815], [-2.08, 6.241, 5.5], [-2.08, 10.401, 5.5], [-6.24, 10.401, 5.5], [2.08, 2.08, 5.5], [2.08, 6.241, 5.5], [1.361, 14.026, 14.436], [2.699, 8.324, 14.153], [-4.23, 15.275, 14.17], [-0.074, 9.193, 14.25], [5.548, 7.689, 14.266], [-1.327, 14.625, 14.47], [2.081, 11.403, 14.396], [3.453, 5.607, 14.284], [0.776, 16.752, 14.306], [-0.686, 11.899, 14.475], [4.719, 10.471, 14.278], [-2.094, 17.289, 14.31], [-1.85, 13.062, 16.76], [3.681, 11.647, 16.687], [5.072, 6.107, 16.662], [0.941, 12.369, 16.75], [2.291, 6.792, 16.669], [-0.46, 17.92, 16.661], [-1.165, 10.254, 16.736], [4.365, 8.826, 16.626], [-2.555, 15.814, 16.718], [0.229, 15.163, 16.746], [1.606, 9.564, 16.67], [3.005, 4.028, 16.694], [0.456, 10.743, 19.076], [6.003, 9.356, 19.076], [-0.931, 16.29, 19.076], [1.843, 15.597, 19.076], [3.23, 10.05, 19.076], [-3.704, 16.984, 19.076], [-0.237, 13.516, 19.076], [1.149, 7.969, 19.076], [-1.624, 19.064, 19.076], [2.536, 12.823, 19.076], [3.923, 7.276, 19.076], [-3.011, 14.21, 19.076], [1.38, 13.979, 21.431], [2.767, 8.432, 21.431], [-4.167, 15.366, 21.431], [-0.006, 9.125, 21.431], [5.541, 7.738, 21.431], [-1.393, 14.672, 21.431], [2.074, 11.205, 21.431], [3.461, 5.658, 21.431], [0.687, 16.752, 21.431], [-0.7, 11.899, 21.431], [4.848, 10.512, 21.431], [-2.086, 17.446, 21.431]]}, "notes_on_the_results": {"warnings": ["By PET-MAD's energies of known phases, these two would react, by 0.05 eV an atom. This is their contact before any new phase has grown."]}, "run_times": ["search of a film's placings with PET-MAD (98 atoms): 71 s on 16 vCPUs (AMD EPYC).", "r²SCAN+rVV10 relaxation of a slab, 5 runs (48 to 98 atoms): 31 to 232 s each on 16 vCPUs (Intel Xeon)."]}